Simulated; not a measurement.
{"formula": "Ca2ZrTiGe2O10", "space_group": "P-1", "property": "electric field gradients and quadrupole couplings", "method": {"name": "r²SCAN", "program": "dft", "known_error": "In our tests on 74 crystals, 83 quadrupole couplings of various elements lay typically 10% from the measured ones, and within 25% four times in five, though small ones can be far off."}, "notes": ["The gradients are for atoms at rest. Vzz is the tensor's principal value of largest size. A coupling is the size of eQVzz/h, for the isotope's tabulated quadrupole moment Q (Stone, IAEA, INDC(NDS)-0833, 2021). A site's number counts its element's sites in the structure's order.", "The remaining notes are on the crystal's structure and ground state.", "In a wide-gap oxide of Ti, V, Nb, Ta, Mo or W, the gap in r²SCAN is typically 0 to 15% below the measured edge of absorption, by our tests."], "caution": "Some of these results are doubtful; see the notes after them.", "structure": {"cell": {"a": 5.479, "b": 5.728, "c": 7.316, "alpha": 104.93, "beta": 101.63, "gamma": 107.1}, "sites": [["Ca", "2i", 0.3356, 0.6772, 0.7063], ["Zr", "1a", 0, 0, 0], ["Ti", "1b", 0, 0, 0.5], ["Ge", "2i", 0.3248, 0.6865, 0.2538], ["O", "2i", 0.0921, 0.9405, 0.7389], ["O", "2i", 0.0769, 0.6773, 0.3764], ["O", "2i", 0.2855, 0.3766, 0.1091], ["O", "2i", 0.3187, 0.8858, 0.1101], ["O", "2i", 0.3821, 0.2315, 0.55]], "relaxed_in": "r²SCAN", "starting_structure": "a calculated one from the Materials Project"}, "values": {"sites": {"Ca": {"Vzz_1e21_V_per_m2": 4.4, "asymmetry": 0.67, "isotope": "43Ca", "quadrupole_coupling_size_MHz": 4.34, "highest_NQR_line_MHz": 0.886}, "Zr": {"Vzz_1e21_V_per_m2": -8.07, "asymmetry": 0.64, "isotope": "91Zr", "quadrupole_coupling_size_MHz": 34.3, "highest_NQR_line_MHz": 9.63}, "Ti": {"Vzz_1e21_V_per_m2": -10.8, "asymmetry": 0.14, "Vzz_axis": "towards a neighbouring O", "isotope": "49Ti", "quadrupole_coupling_size_MHz": 64.2, "highest_NQR_line_MHz": 13.7}, "Ge": {"Vzz_1e21_V_per_m2": 3.85, "asymmetry": 0.92, "isotope": "73Ge", "quadrupole_coupling_size_MHz": 18.3, "highest_NQR_line_MHz": 2.82}, "O1": {"Vzz_1e21_V_per_m2": -0.77, "asymmetry": 0.82, "isotope": "17O", "quadrupole_coupling_size_MHz": 0.474, "highest_NQR_line_MHz": 0.129}, "O2": {"Vzz_1e21_V_per_m2": 7.98, "asymmetry": 0.3, "isotope": "17O", "quadrupole_coupling_size_MHz": 4.94, "highest_NQR_line_MHz": 1.46}, "O3": {"Vzz_1e21_V_per_m2": 8.35, "asymmetry": 0.21, "isotope": "17O", "quadrupole_coupling_size_MHz": 5.17, "highest_NQR_line_MHz": 1.54}, "O4": {"Vzz_1e21_V_per_m2": 8.97, "asymmetry": 0.23, "isotope": "17O", "quadrupole_coupling_size_MHz": 5.55, "highest_NQR_line_MHz": 1.65}, "O5": {"Vzz_1e21_V_per_m2": 7.72, "asymmetry": 0.11, "isotope": "17O", "quadrupole_coupling_size_MHz": 4.78, "highest_NQR_line_MHz": 1.43}}}, "ground_state": {"method": "r²SCAN", "program": "dft", "energy_above_hull_meV_per_atom": 5, "magnetic_order": "none"}, "notes_on_the_results": {"notes": ["Where the asymmetry is near 1, Vzz's sign and axis say little."]}, "run_times": {"this_property": ["r²SCAN single point with electric field gradients (16 atoms, 210 k-points): 12 s on 16 vCPUs (AMD EPYC)."]}}